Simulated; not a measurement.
{"material": "amorphous Hf₄₅Al₃₃La₂₂ oxide", "family": "amorphous high-κ oxides", "design": {"base": "Hf", "second": "La", "second_percent": 22, "third": "Al", "third_percent": 33, "fourth": null, "fourth_percent": 0, "nitrogen": 0}, "nominal_atomic_percent": {"Al": 12.11, "Hf": 16.51, "La": 8.07, "O": 63.3}, "method": "One cell of this glass, which learned potentials quenched from the melt and DFT then relaxed. One cell's values scatter about the glass's. Springs kept the hot anions from pairing. So fast a quench leaves more disorder than a real glass has, and the composition may really crystallise or unmix. VASP then calculated the cells in r²SCAN+rVV10 at one k-point, without spin. A cell counts as relaxed if no force is over 0.15 eV/Å. A learned potential proposes how the ions follow a strain or a field, and directions in which it slides are pinned. That can leave one cell's modulus a fifth too high. The moduli are Voigt's averages, an upper bound. Neighbours are counted within 1.32 times the cation's usual distance to its three nearest anions, and their means are over the cations. The mean bond length averages each kind of bond's median. The formation energy is from the elements' crystals and molecules, whose runs had their own cutoff and k-meshes, with no correction. The electrons' responses are plain r²SCAN's. The spectrum is of independent electrons on a finer mesh, with the empty bands raised by HSE06's shift. Tauc's line is fitted where α is 30,000 to 200,000 per cm, and no gap is given where it ends well below the cells' lowest transitions. The index is at 633 nm, from ε∞ in a finite field, with that spectrum's dispersion.", "check_against_measurements": {"summary": "Against measurements on dense films and bulk glasses of oxides and oxynitrides, this method's mean error, and its root-mean-square error in a change, were: density 1% low and 5% (45 cases); Young's modulus 18% low and 21% (29 cases); index 1% high and 3% (34 cases); dielectric constant κ 3% low and 37% (76 cases); Tauc gap 13% low and 23% (31 cases, and 1 with no value). Over amorphous materials of all sorts, they were 1% high and 2% for 50 bond lengths, and 1% high and 13% for 53 coordination numbers. No formation energy or thermal conductivity was compared.", "properties": {"density": {"bar": "met", "least_change_taken_as_resolved": "12%"}, "Young's modulus": {"bar": "missed, with an error in a change of 21% (23% among films), against a bar of 11% and 64% for predicting no change", "least_change_taken_as_resolved": "26%"}, "refractive index": {"bar": "missed, with an error in a change of 4.1% among films, against a bar of 3.5% and 19% for predicting no change", "least_change_taken_as_resolved": "7%"}, "dielectric constant κ": {"bar": "missed, with an error in a change of 37% (45% among films), against a bar of 15% and 90% for predicting no change", "least_change_taken_as_resolved": "57%"}, "Tauc gap": {"bar": "missed, with an error in a change of 23%, against a bar of 9% and 39% for predicting no change", "least_change_taken_as_resolved": "26%"}, "mean bond length": {"bar": "missed, with an error in a change of 2.7% among films, against a bar of 2% and 22% for predicting no change", "least_change_taken_as_resolved": "4%"}, "mean coordination number": {"bar": "missed, with an error in a change of 13% (15% among films), against a bar of 10% and 69% for predicting no change", "least_change_taken_as_resolved": "17%"}}}, "atoms_in_the_cell": {"Al": 12, "Hf": 16, "La": 8, "O": 62}, "density_g_per_cm3": 7.009, "youngs_modulus_gpa": 133.733, "mean_coordination": 6.083, "mean_bond_length_angstrom": 2.151, "formation_energy_ev_per_atom": -3.606, "static_dielectric_constant": 18.601, "refractive_index": 1.971, "tauc_gap_ev": 5.659, "bulk_modulus_gpa": 112.592, "shear_modulus_gpa": 51.355, "electronic_dielectric_constant": 3.786, "hse06_gap_between_levels_at_gamma_ev": 5.174, "failures": [], "structure_from_the_learned_potential": {"cubic_cell_side_angstrom": 10.78, "positions_angstrom": {"Al": [[7.31, 3.091, 2.798], [7.836, 8.025, 2.133], [9.424, 1.954, 0.956], [0.772, 6.289, 8.937], [3.686, 6.326, 10.326], [6.216, 5.709, 3.199], [4.866, 0.555, 10.549], [3.058, 5.872, 3.002], [0.952, 8.892, 6.797], [7.66, 0.799, 5.463], [7.582, 3.12, 7.033], [6.727, 3.05, 10.443]], "Hf": [[6.504, 8.8, 9.843], [1.339, 0.66, 9.613], [8.518, 0.718, 8.856], [0.058, 3.573, 7.672], [9.906, 9.273, 4.548], [1.299, 6.038, 5.852], [4.792, 8.492, 1.875], [9.178, 7.989, 8.194], [2.273, 0.997, 5.351], [5.359, 0.552, 7.427], [1.46, 0.239, 1.87], [4.896, 0.485, 3.595], [1.402, 3.825, 0.47], [6.449, 5.902, 8.182], [3.29, 9.072, 9.098], [2.194, 8.651, 4.032]], "La": [[10.169, 2.579, 4.359], [5.341, 8.316, 5.431], [4.754, 3.997, 5.304], [3.684, 3.339, 8.504], [4.254, 3.063, 1.697], [8.965, 5.49, 10.751], [8.567, 6.117, 5.202], [0.736, 7.768, 1.001]], "O": [[5.989, 2.513, 7.52], [9.002, 2.624, 7.931], [10.017, 5.163, 8.622], [10.699, 7.35, 4.917], [1.085, 1.266, 3.531], [7.679, 4.699, 3.441], [6.998, 4.458, 9.462], [9.845, 9.188, 6.664], [2.412, 7.246, 9.424], [2.769, 5.179, 4.809], [7.434, 4.805, 6.786], [4.676, 4.916, 3.045], [10.621, 0.701, 0.667], [6.683, 3.694, 1.27], [7.484, 7.415, 7.031], [3.046, 9.742, 2.405], [7.658, 7.091, 9.509], [9.053, 0.286, 4.602], [1.773, 9.864, 8.053], [5.132, 2.362, 10.271], [8.697, 2.089, 2.525], [6.37, 7.001, 2.093], [3.575, 10.173, 4.891], [3.499, 1.968, 4.046], [0.823, 5.599, 10.651], [2.376, 7.853, 5.97], [4.59, 9.401, 10.701], [3.611, 6.892, 1.204], [1.283, 2.782, 9.216], [1.063, 9.994, 5.336], [10.34, 7.524, 9.755], [3.553, 0.534, 9.253], [5.963, 0.261, 5.407], [3.976, 7.562, 3.639], [0.401, 7.279, 7.468], [0.872, 2.201, 6.251], [1.794, 9.826, 10.761], [4.834, 9.301, 7.763], [10.426, 0.525, 8.705], [4.907, 0.723, 1.548], [2.237, 4.403, 2.144], [8.366, 9.501, 9.2], [8.129, 1.923, 10.497], [7.948, 2.529, 5.408], [3.683, 1.58, 6.737], [7.536, 0.384, 7.17], [8.278, 8.312, 3.838], [0.434, 9.419, 2.874], [6.091, 6.213, 4.876], [1.652, 5.015, 7.664], [6.244, 0.141, 9.397], [10.246, 3.499, 0.854], [5.948, 2.31, 3.549], [2.226, 1.803, 0.715], [9.234, 7.186, 1.521], [4.729, 5.144, 7.447], [10.486, 4.619, 5.787], [5.759, 9.444, 3.35], [3.38, 4.587, 10.413], [6.948, 9.044, 0.938], [5.094, 7.111, 9.503], [1.636, 6.965, 3.032]]}}, "structure_relaxed_by_dft": {"cubic_cell_side_angstrom": 10.777, "positions_angstrom": {"Al": [[7.318, 3.096, 2.792], [7.821, 8.032, 2.125], [9.424, 1.947, 0.951], [0.767, 6.292, 8.93], [3.682, 6.317, 10.329], [6.208, 5.713, 3.195], [4.863, 0.552, 10.547], [3.054, 5.863, 3.024], [0.947, 8.894, 6.791], [7.659, 0.792, 5.467], [7.583, 3.119, 7.046], [6.726, 3.048, 10.435]], "Hf": [[6.499, 8.798, 9.82], [1.339, 0.654, 9.599], [8.52, 0.716, 8.854], [0.059, 3.581, 7.662], [9.902, 9.266, 4.542], [1.301, 6.05, 5.856], [4.781, 8.491, 1.865], [9.178, 7.988, 8.191], [2.278, 0.991, 5.349], [5.363, 0.548, 7.428], [1.468, 0.237, 1.86], [4.902, 0.49, 3.592], [1.401, 3.816, 0.467], [6.447, 5.897, 8.176], [3.283, 9.062, 9.097], [2.202, 8.652, 4.027]], "La": [[10.168, 2.563, 4.362], [5.348, 8.326, 5.429], [4.786, 3.988, 5.31], [3.677, 3.323, 8.514], [4.253, 3.063, 1.7], [8.962, 5.485, 10.745], [8.559, 6.118, 5.206], [0.746, 7.751, 1.004]], "O": [[5.992, 2.51, 7.536], [9.008, 2.628, 7.938], [9.993, 5.192, 8.594], [10.694, 7.359, 4.934], [1.103, 1.25, 3.54], [7.674, 4.704, 3.446], [6.996, 4.45, 9.45], [9.836, 9.187, 6.655], [2.406, 7.234, 9.421], [2.78, 5.182, 4.822], [7.416, 4.8, 6.776], [4.673, 4.921, 3.042], [10.621, 0.696, 0.661], [6.694, 3.704, 1.263], [7.476, 7.415, 7.015], [3.049, 9.737, 2.401], [7.656, 7.087, 9.487], [9.053, 0.285, 4.602], [1.777, 9.869, 8.042], [5.131, 2.357, 10.271], [8.702, 2.088, 2.524], [6.359, 6.998, 2.084], [3.573, 10.176, 4.886], [3.509, 1.973, 4.045], [0.808, 5.586, 10.633], [2.38, 7.863, 5.974], [4.585, 9.403, 10.688], [3.581, 6.904, 1.202], [1.269, 2.778, 9.215], [1.06, 9.987, 5.33], [10.344, 7.535, 9.756], [3.552, 0.533, 9.252], [5.96, 0.261, 5.406], [3.974, 7.551, 3.633], [0.405, 7.286, 7.464], [0.88, 2.202, 6.258], [1.8, 9.819, 10.761], [4.859, 9.291, 7.777], [10.423, 0.502, 8.694], [4.893, 0.712, 1.547], [2.234, 4.409, 2.143], [8.355, 9.498, 9.19], [8.128, 1.92, 10.494], [7.944, 2.524, 5.418], [3.69, 1.589, 6.733], [7.532, 0.389, 7.172], [8.262, 8.311, 3.838], [0.44, 9.416, 2.872], [6.082, 6.21, 4.874], [1.644, 5.023, 7.674], [6.244, 0.147, 9.402], [10.243, 3.492, 0.853], [5.957, 2.305, 3.535], [2.227, 1.811, 0.718], [9.223, 7.191, 1.516], [4.72, 5.137, 7.454], [10.486, 4.613, 5.776], [5.751, 9.44, 3.345], [3.38, 4.578, 10.424], [6.935, 9.044, 0.929], [5.092, 7.101, 9.514], [1.628, 6.95, 3.064]]}}, "run_times": ["melt and quench on the learned potential PET-MAD-S 1.6 (with VASP's single points, to correct its pressure), 6 runs (98 to 101 atoms): 5,549 to 7,943 s each on 4 vCPUs (AMD EPYC).", "r²SCAN+rVV10 relaxation in VASP, 6 runs (98 to 101 atoms): 425 to 857 s each on 16 vCPUs (AMD EPYC, Intel Xeon).", "r²SCAN response to a field in VASP, 4 runs (98 to 101 atoms): 1,602 to 2,113 s each on 16 vCPUs (AMD EPYC, Intel Xeon).", "r²SCAN+rVV10 force constants in VASP, 4 runs (98 to 101 atoms): 799 to 1,215 s each on 16 vCPUs (AMD EPYC, Intel Xeon).", "r²SCAN+rVV10 elastic constants in VASP, 6 runs (98 to 101 atoms): 1,181 to 2,181 s each on 16 vCPUs (AMD EPYC, Intel Xeon).", "HSE06 levels in VASP, 4 runs (98 to 101 atoms): 300 to 392 s each on 16 vCPUs (AMD EPYC).", "r²SCAN optical spectrum in VASP, 4 runs (98 to 101 atoms): 671 to 1,626 s each on 16 vCPUs (AMD EPYC, Intel Xeon)."]}